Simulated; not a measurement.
{"formula": "Ba2LuRuO6", "space_group": "Fm-3m", "property": "magnetic ordering temperature, exchange couplings and magnons", "method": {"name": "r²SCAN linear response, with a classical Monte Carlo", "program": "The DFT code and UppASD 6.0.2", "known_error": "On insulators it came within a fifth of the measured ordering temperature for 10 of 16 in our first test, but within a quarter for only 3 of 11 in a second, where it gave 0.5 to 5 times the measured one."}, "notes": ["These values belong to the calculated collinear order, which may well not be the real one, and another order would have others.", "The spins are turned slightly, with all the electrons free to relax, and the energy is mapped on E = −Σ J e·e over pairs of unit vectors, so a positive J favours parallel spins.", "The response is on a k-mesh of 108 points, with 212 empty bands and a smearing of 0.05 eV.", "The model leaves out anisotropy, which can hold a collinear order against a small gain.", "The Curie–Weiss temperature is much rougher than an ordering temperature, and can have the wrong sign where couplings compete.", "A coupling's neighbours are the number of such pairs that an atom of its first site has, on average.", "With the same couplings, quantum spins S would have mean-field and Curie–Weiss temperatures (S + 1)/S times as large as these classical ones.", "The remaining notes are on the crystal's structure and ground state.", "r²SCAN can choose the wrong magnetic order, or give one to a crystal that really has none."], "caution": "Some of these results are doubtful; see the notes after them.", "structure": {"cell": {"a": 8.281}, "sites": [["Ba", "8c", 0.25, 0.25, 0.25], ["Lu", "4a", 0, 0, 0], ["Ru", "4b", 0.5, 0.5, 0.5], ["O", "24e", 0.2633, 0, 0]], "relaxed_in": "r²SCAN", "starting_structure": "a measured one from the Crystallography Open Database"}, "values": {"neel_temperature_K": null, "mean_field_temperature_K": null, "curie_weiss_temperature_K": -270, "model_keeps_the_order": false, "magnon_bandwidth_meV": null, "mean_spins_with_what_they_induce_μB": {"Ru": 2.89}, "chief_couplings": [{"pair": "Ru–Ru", "distance_Å": 5.86, "neighbours": 4, "spins": "parallel", "J_meV": -7.41}, {"pair": "Ru–Ru", "distance_Å": 5.86, "neighbours": 8, "spins": "opposed", "J_meV": -5.13}, {"pair": "Ru–Ru", "distance_Å": 8.28, "neighbours": 4, "spins": "parallel", "J_meV": 0.24}, {"pair": "Ru–Ru", "distance_Å": 8.28, "neighbours": 2, "spins": "parallel", "J_meV": 0.17}, {"pair": "Ru–Ru", "distance_Å": 10.14, "neighbours": 24, "spins": "67% opposed", "J_meV": -0.03}]}, "measured": ["The measured magnetic order is antiferromagnetic, in a type I pattern of the face-centred cubic lattice, by neutron diffraction, at low temperature (quoted by Thompson et al., Physical Review B, 2016).", "The measured Néel temperature is 35 K (quoted by Thompson et al., Physical Review B, 2016).", "A real order can be non-collinear, or repeat over a longer distance than any of the few arrangements that are calculated."], "ground_state": {"method": "r²SCAN", "program": "dft", "energy_above_hull_meV_per_atom": 0, "magnetic_order": "antiferromagnetic"}, "notes_on_the_results": {"notes": ["In this calculation it is an insulator. The moment on O (0.11 μB) counts as induced, and not as a spin.", "All of one atom's couplings add up to: Ru +12.9 meV. In such a sum each counts as positive where it favours this order. The model fades them out between 7 and 14 Å, and each sum is of the faded ones, though the chief couplings are given whole. Pairs that the crystal's symmetry relates have different couplings in this order, which no Heisenberg model on a rigid lattice would give. The couplings are therefore averaged, and then add up to: Ru +25.0 meV. In the model, parallel spins lie 47 meV per spin above this order, with the structure held.", "In the model this order is stable against every small turn, so no spiral, canting or other order lies lower. That is for the averaged couplings. With those that were calculated, a small turn lowers this order's energy markedly, so a canted state or another order may lie lower.", "In a classical Monte Carlo (UppASD) it orders at 38 K, against 97 K in mean field. Couplings that oppose this order cancel 49% of those that favour it. The Monte Carlo's figure is sensitive to errors in that share.", "Magnons, by UppASD's linear spin-wave theory without anisotropy: their band is 33 meV wide, and long waves travel at 21 km/s in the fastest direction and 4.7 in the slowest.", "Since the couplings that were calculated leave this order far from stable, neither its ordering temperatures nor its magnons count as values.", "In our tests this response put near neighbours' couplings up to about 4 meV too far in favour of the order that it started from. With couplings as weak as these, that can decide whether the order is stable, and raise its temperature and its magnons' energies and speeds.", "The remaining notes are on the crystal's structure and ground state.", "Without a U, the gap in r²SCAN of a compound with moments on an open d shell can be several times too narrow.", "The ground state leaves out spin–orbit coupling, which is strong on Ru, and can change or remove the moments, and with them the order and any gap."]}, "run_times": {"this_property": ["r²SCAN single point (20 atoms, 64 k-points, spin-polarised, light settings): 16 s on 4 vCPUs (AMD EPYC).", "r²SCAN single point with exchange couplings (20 atoms, 108 k-points, spin-polarised): 2.8 min on 16 vCPUs (AMD EPYC).", "UppASD, classical Heisenberg Monte Carlo temperature scan with the model's ground state and spin waves (2 spins and 78 couplings per cell, supercells of some thousands of spins): 19 s on 16 vCPUs (Intel Xeon).", "Together these used 51 vCPU-minutes."]}}